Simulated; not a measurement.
{"formula": "Zn2Ge3O8", "space_group": "C2/m", "property": "infrared spectrum", "method": {"name": "r²SCAN, from the harmonic vibrations at Γ and the Born charges", "program": "dft", "known_error": "In our tests of r²SCAN on 200 measured infrared and Raman lines of 41 crystals, half of the frequencies were within 1.6% and nine in ten within 7%, soft ones worst, but no intensity was compared with a measurement."}, "notes": ["By symmetry, the optical modes are 10Ag + 8Bg, seen in Raman spectra alone; and 7Au + 11Bu, seen in infrared spectra alone.", "Only a few kinds of bond are examined in naming a mode's motion, so it may also stretch others.", "The lines are at their harmonic, transverse frequencies. Stability away from Γ wasn't calculated. Intensities are areas, averaged over directions and for a mole of the formula as it's written. A relative one has the largest as 100, and is null where symmetry forbids the line. Brackets give the direction of the field that is absorbed. Only the main shares of the kinetic energy are given.", "The remaining notes are on the crystal's structure and ground state.", "The gap in r²SCAN is typically 20 to 30% too narrow, by our tests."], "caution": "The crystal's structure or ground state is in some doubt; see the notes after the results.", "structure": {"cell": {"a": 9.794, "b": 5.693, "c": 4.926, "beta": 101.47}, "sites": [["Zn", "4i", 0.2929, 0, 0.9027], ["Ge", "2a", 0, 0, 0], ["Ge", "4h", 0, 0.2578, 0.5], ["O", "4i", 0.0993, 0, 0.3664], ["O", "4i", 0.3944, 0, 0.6006], ["O", "8j", 0.1137, 0.2261, 0.8645]], "relaxed_in": "r²SCAN", "starting_structure": "a calculated one from the Alexandria database"}, "values": {"infrared_active_lines": 18, "strongest_line_cm-1": 433, "its_intensity_km_per_mol": 2562, "total_intensity_km_per_mol": 8284, "highest_polar_longitudinal_frequency_cm-1": 761, "lines": [{"frequency_cm-1": 131, "symmetry": "Ag", "relative_intensity": null, "raman_active": true, "kinetic_energy": "Zn 98%"}, {"frequency_cm-1": 155, "symmetry": "Au (∥ b)", "relative_intensity": 1, "raman_active": false, "kinetic_energy": "Zn 64%, Ge 29%"}, {"frequency_cm-1": 157, "symmetry": "Bg", "relative_intensity": null, "raman_active": true, "kinetic_energy": "Ge 57%, Zn 38%"}, {"frequency_cm-1": 165, "symmetry": "Bu (⊥ b)", "relative_intensity": 11, "raman_active": false, "kinetic_energy": "Zn 58%, Ge 27%"}, {"frequency_cm-1": 193, "symmetry": "Ag", "relative_intensity": null, "raman_active": true, "kinetic_energy": "Zn 91%"}, {"frequency_cm-1": 196, "symmetry": "Bg", "relative_intensity": null, "raman_active": true, "kinetic_energy": "Ge 52%, Zn 29%, O 19%"}, {"frequency_cm-1": 203, "symmetry": "Bu (⊥ b)", "relative_intensity": 2, "raman_active": false, "kinetic_energy": "Ge 77%"}, {"frequency_cm-1": 222, "symmetry": "Bu (⊥ b)", "relative_intensity": 11, "raman_active": false, "kinetic_energy": "Zn 58%, Ge 26%, O 16%"}, {"frequency_cm-1": 251, "symmetry": "Au (∥ b)", "relative_intensity": 3, "raman_active": false, "kinetic_energy": "Ge 85%"}, {"frequency_cm-1": 266, "symmetry": "Bg", "relative_intensity": null, "raman_active": true, "kinetic_energy": "Ge 63%, Zn 19%, O 18%"}, {"frequency_cm-1": 300, "symmetry": "Bg", "relative_intensity": null, "raman_active": true, "kinetic_energy": "O 72%", "motion": "stretches Zn–O"}, {"frequency_cm-1": 301, "symmetry": "Ag", "relative_intensity": null, "raman_active": true, "kinetic_energy": "O 90%"}, {"frequency_cm-1": 343, "symmetry": "Au (∥ b)", "relative_intensity": 6, "raman_active": false, "kinetic_energy": "O 98%", "motion": "stretches Zn–O"}, {"frequency_cm-1": 354, "symmetry": "Bu (⊥ b)", "relative_intensity": 36, "raman_active": false, "kinetic_energy": "O 75%, Ge 19%"}, {"frequency_cm-1": 386, "symmetry": "Bu (⊥ b)", "relative_intensity": 14, "raman_active": false, "kinetic_energy": "Ge 60%, O 38%"}, {"frequency_cm-1": 393, "symmetry": "Ag", "relative_intensity": null, "raman_active": true, "kinetic_energy": "Ge 69%, O 28%"}, {"frequency_cm-1": 398, "symmetry": "Bg", "relative_intensity": null, "raman_active": true, "kinetic_energy": "O 94%", "motion": "stretches Ge–O"}, {"frequency_cm-1": 433, "symmetry": "Bu (⊥ b)", "relative_intensity": 14, "raman_active": false, "kinetic_energy": "O 70%, Ge 28%"}, {"frequency_cm-1": 433, "symmetry": "Au (∥ b)", "relative_intensity": 100, "raman_active": false, "kinetic_energy": "O 72%, Ge 27%", "motion": "stretches Ge–O"}, {"frequency_cm-1": 443, "symmetry": "Bu (⊥ b)", "relative_intensity": 40, "raman_active": false, "kinetic_energy": "O 72%, Ge 25%", "motion": "stretches Ge–O"}, {"frequency_cm-1": 446, "symmetry": "Ag", "relative_intensity": null, "raman_active": true, "kinetic_energy": "O 89%"}, {"frequency_cm-1": 447, "symmetry": "Bg", "relative_intensity": null, "raman_active": true, "kinetic_energy": "O 99%", "motion": "stretches Ge–O"}, {"frequency_cm-1": 486, "symmetry": "Au (∥ b)", "relative_intensity": 9, "raman_active": false, "kinetic_energy": "O 97%", "motion": "stretches Ge–O"}, {"frequency_cm-1": 516, "symmetry": "Ag", "relative_intensity": null, "raman_active": true, "kinetic_energy": "O 100%"}, {"frequency_cm-1": 532, "symmetry": "Bu (⊥ b)", "relative_intensity": 37, "raman_active": false, "kinetic_energy": "O 78%, Ge 20%", "motion": "stretches Ge–O"}, {"frequency_cm-1": 548, "symmetry": "Bg", "relative_intensity": null, "raman_active": true, "kinetic_energy": "O 95%", "motion": "stretches Ge–O"}, {"frequency_cm-1": 561, "symmetry": "Ag", "relative_intensity": null, "raman_active": true, "kinetic_energy": "O 89%"}, {"frequency_cm-1": 562, "symmetry": "Au (∥ b)", "relative_intensity": 0, "raman_active": false, "kinetic_energy": "O 94%", "motion": "stretches Ge–O"}, {"frequency_cm-1": 602, "symmetry": "Bu (⊥ b)", "relative_intensity": 8, "raman_active": false, "kinetic_energy": "O 92%", "motion": "stretches Ge–O"}, {"frequency_cm-1": 640, "symmetry": "Ag", "relative_intensity": null, "raman_active": true, "kinetic_energy": "O 99%", "motion": "stretches Ge–O"}, {"frequency_cm-1": 647, "symmetry": "Bg", "relative_intensity": null, "raman_active": true, "kinetic_energy": "O 98%", "motion": "stretches Ge–O"}, {"frequency_cm-1": 648, "symmetry": "Au (∥ b)", "relative_intensity": 3, "raman_active": false, "kinetic_energy": "O 97%", "motion": "stretches Ge–O"}, {"frequency_cm-1": 650, "symmetry": "Bu (⊥ b)", "relative_intensity": 22, "raman_active": false, "kinetic_energy": "O 84%, Ge 15%", "motion": "stretches Ge–O and Zn–O"}, {"frequency_cm-1": 698, "symmetry": "Ag", "relative_intensity": null, "raman_active": true, "kinetic_energy": "O 99%", "motion": "stretches Ge–O and Zn–O"}, {"frequency_cm-1": 699, "symmetry": "Bu (⊥ b)", "relative_intensity": 6, "raman_active": false, "kinetic_energy": "O 97%", "motion": "stretches Ge–O"}, {"frequency_cm-1": 770, "symmetry": "Ag", "relative_intensity": null, "raman_active": true, "kinetic_energy": "O 98%", "motion": "stretches Ge–O and Zn–O"}]}, "ground_state": {"method": "r²SCAN", "program": "dft", "energy_above_hull_meV_per_atom": 34, "magnetic_order": "none"}, "notes_on_the_results": {"notes": ["The Born charges, as means over directions and each element's atoms, are 2.36 for Zn, 3.74 for Ge and −1.99 for O. A line's dipole needn't follow from the mean Born charges, since their principal values run from 2.65 to 4.61 for Ge and from −2.36 to −1.26 for O.", "The remaining notes are on the crystal's structure and ground state.", "Another structure of this formula, one from the Materials Project in space group P4_332, lies 28 meV per atom below the crystal."]}, "run_times": {"this_property": ["r²SCAN DFPT Γ-point phonons, permittivity and Born charges with their ground state (13 atoms, 135 k-points, further k-points of its own for the field's response): 37 s on 16 vCPUs (AMD EPYC)."]}}